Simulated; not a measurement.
{"formula": "TbPt2Sn", "space_group": "P6_3/mmc", "property": "surface energy and work function", "of": {"face": "(1 0 -1 0)", "terminations": ["2 Sn, with TbPt2 at 1.31 Å beneath it as cut", "TbPt2, with TbPt2 at 1.31 Å beneath it as cut"]}, "method": {"name": "r²SCAN on a slab", "program": "our DFT code", "known_error": "In our r²SCAN tests, work functions were 0.2 eV too low on average and up to 0.7 (37 faces of 16 crystals), and five elements' mean surface energies within 21% of measurement; compounds' are untested."}, "notes": ["The surface stress is rough: in our test on one face of a metal, it went from 0.8 to 1.9 N/m with the mesh and the thickness.", "The cut breaks 14.6 Pt–Sn (2.74 Å), 14.6 Tb–Sn (3.47 Å), 9.7 Tb–Pt (3.00 Å) and 4.9 Pt–Pt (3.07 Å) bonds per nm², for the two new faces together.", "The slab's two sides differ, so its energy and stress are their means, and any pair of numbers is in the order of the terminations.", "The slab is bare and stoichiometric. A learned potential (PET-OMat) chose its cut and starting positions, from which r²SCAN relaxed it, with its middle held. A reconstruction may have been missed, and no other thickness was tried.", "The values leave out spin–orbit coupling.", "The remaining notes are on the crystal's structure and ground state.", "Tb is calculated as trivalent, with its 4f electrons held in the core, so their moment and levels are left out. Its PAW file is pslibrary's, regenerated with an added f projector that was set by agreement with VASP.", "The ground state's values with spin–orbit coupling are our DFT code's without it, plus the changes that VASP finds in r²SCAN, since our DFT code can't add it with our PAW files that hold 4f electrons in the core."], "caution": "The crystal's structure or ground state is in some doubt; see the notes after the results.", "structure": {"cell": {"a": 4.529, "c": 9.1}, "sites": [["Tb", "2c", "1/3", "2/3", 0.25], ["Pt", "4f", "1/3", "2/3", 0.5885], ["Sn", "2a", 0, 0, 0]], "relaxed_in": "r²SCAN", "starting_structure": "a calculated one from the Materials Project", "slab": {"atoms": 24, "thickness_A": 11.8, "surface_cell": {"a": 4.53, "b": 9.1, "gamma": 90.0}}}, "values": {"mean_surface_energy_J_per_m2": 1.42, "work_function_eV": [4.41, 3.66], "mean_tensile_surface_stress_averaged_over_directions_N_per_m": 1.5, "outer_atoms_move_out_from_slab_middle_A": [{"Sn": 0.04}, {"Tb": -0.18, "Pt": -0.2}]}, "ground_state": {"method": "r²SCAN", "program": "our DFT code", "energy_above_hull_meV_per_atom": 0, "magnetic_order_without_4f_moments": "none"}, "notes_on_the_results": {"notes": ["Another cut of this face gives 1.43 J/m².", "The remaining notes are on the crystal's structure and ground state.", "Learned potentials relaxed some other structures of this formula and put them higher, and DFT didn't calculate them, so one may still be lower."]}, "run_times": {"this_property": ["The learned potential PET-OMat, first guess at the structure, which DFT may not use (8 atoms): 7 s on 4 vCPUs (AMD EPYC).", "The learned potential PET-OMat, screening and relaxations of candidate slabs, 3 runs (at most 112 atoms): from 25 s (1 face) to 3.9 min (13 faces) on 16 vCPUs (AMD EPYC), summing to 5.2 min.", "Our DFT code, r²SCAN relaxation in a fixed cell, 6 runs (cell with vacuum): from 18 s (16 atoms, 64 k-points, 5 steps) to 4.4 min (80 atoms, 16 k-points, 6 steps) on 16 vCPUs (AMD EPYC), summing to 10 min.", "Our DFT code, r²SCAN single point, 9 runs: from 17 s (16 atoms, 144 k-points, cell with vacuum) to 2.3 min (40 atoms, 48 k-points, cell with vacuum) on 16 vCPUs, summing to 11 min.", "Our DFT code, r²SCAN single point, 2 runs (8 atoms): 15 s (1,152 k-points) and 62 s (1,224 k-points) on 4 vCPUs (Intel Xeon).", "Together these used 7.0 vCPU-hours.", "These runs were for 6 cuts of its faces together."]}}